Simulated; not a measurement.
{"formula": "Cu3In3SiSe8", "space_group": "P-4", "property": "surface energy and band edges", "of": {"face": "(1 1 0)", "terminations": ["Cu2In2Se4, with 2 Se at 1.91 Å beneath it as cut", "2 Se, with CuInSi at 0.12 Å beneath it as cut"]}, "method": {"name": "r²SCAN+rVV10 on a slab, with HSE06 for the band edges that are marked so", "program": "dft", "known_error": "In our tests on ten faces, ionisation energies were on average 0.4 eV off in HSE06 and 0.8 in r²SCAN, and up to 1.1 and 1.7 too low (MgO), and seven faces' affinities 0.3 and 0.4 eV off on average, and up to 0.9 and 1.2; the surface energy is untested."}, "notes": ["The cut breaks 3.4 Cu–Se (2.40 to 2.42 Å), 3.4 In–Se (2.60 to 2.61 Å) and 1.1 Si–Se (2.30 Å) bonds per nm², for the two new faces together.", "The slab's two sides differ, so its energy and stress are their means, and any pair of numbers is in the order of the terminations.", "The slab is bare and stoichiometric. A learned potential (PET-OMat) chose its cut and starting positions, from which r²SCAN+rVV10 relaxed it, with its middle held. A reconstruction may have been missed.", "The remaining notes are on the crystal's structure and ground state.", "r²SCAN+rVV10 puts Cu's and Ag's filled d levels too high, so such a compound's gap is typically 0.6 to 1.1 eV too narrow, and can close."], "structure": {"cell": {"a": 5.76, "c": 10.985}, "sites": [["Cu", "1a", 0, 0, 0], ["Cu", "2g", 0, 0.5, 0.2668], ["In", "1c", 0.5, 0.5, 0], ["In", "2g", 0, 0.5, 0.7353], ["Si", "1b", 0, 0, 0.5], ["Se", "4h", 0.2211, 0.2524, 0.1327], ["Se", "4h", 0.2316, 0.7394, 0.3986]], "relaxed_in": "r²SCAN+rVV10", "starting_structure": "a calculated one from the Materials Project", "slab": {"atoms": 75, "thickness_A": 20.4, "surface_cell": {"a": 8.15, "b": 10.99, "gamma": 90.0}}}, "values": {"mean_surface_energy_J_per_m2": 0.56, "ionisation_energy_eV": [5.46, 5.32], "electron_affinity_eV": [4.78, 4.64], "ionisation_energy_hse06_eV": [6.01, 5.83], "electron_affinity_hse06_eV": [4.58, 4.41], "mean_tensile_surface_stress_averaged_over_directions_N_per_m": 0.4, "outer_atoms_move_out_from_slab_middle_A": [{"Se": {"least": -0.08, "greatest": 0.71}, "Cu": -0.55, "In": -0.5}, {"Se": 0.0}]}, "ground_state": {"method": "r²SCAN+rVV10", "program": "dft", "energy_above_hull_meV_per_atom": 6, "magnetic_order": "none"}, "notes_on_the_results": {"notes": ["Relaxing forms new Cu–Si bonds of 2.54 Å."]}, "run_times": {"this_property": ["The learned potential PET-OMat, first guess at the structure, which DFT may not use (15 atoms): 12 s on 4 vCPUs (AMD EPYC).", "The learned potential PET-OMat, screening and relaxations of candidate slabs, 4 runs (at most 128 atoms): from 2.0 min (1 face) to 11 min (13 faces) on 16 vCPUs, summing to 20 min.", "r²SCAN+rVV10 single point, 28 runs: from 27 s (45 atoms, 4 k-points, cell with vacuum) to 22 min (120 atoms, 25 k-points, cell with vacuum) on 16 vCPUs, summing to 2.0 h.", "r²SCAN+rVV10 single point, 3 runs (15 atoms): from 71 s (108 k-points) to 87 s (90 k-points) on 4 vCPUs (Intel Xeon), summing to 4.1 min.", "r²SCAN+rVV10 relaxation in a fixed cell, 10 runs (cell with vacuum): from 83 s (45 atoms, 8 k-points, 5 steps) to 9.8 min (75 atoms, 21 k-points, 6 steps) on 16 vCPUs, summing to 52 min.", "r²SCAN+rVV10 single point with band energies, 4 runs (cell with vacuum): from 3.9 min (90 atoms, 10 k-points, bands at 13 k-points) to 14 min (75 atoms, 40 k-points, bands at 22 k-points) on 16 vCPUs, summing to 39 min.", "r²SCAN+rVV10 single point with band energies (15 atoms, 75 k-points, bands at 1 k-point): 32 s on 4 vCPUs (Intel Xeon).", "HSE06 single point, 5 runs: from 72 s (15 atoms, 75 k-points) to 19 min (45 atoms, 8 k-points, cell with vacuum) on 16 vCPUs, summing to 40 min.", "Together these used 72 vCPU-hours.", "These runs were for 6 cuts of its faces together."]}}